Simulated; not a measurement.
{"formula": "Sr2Rh2CuGe3", "space_group": "Amm2", "property": "Bader charges", "method": {"name": "r²SCAN, with Bader's analysis of the density", "program": "our DFT code", "known_error": "In our tests on over 100 crystals, our DFT code's and VASP's mean charges of an element differed by 0.01 e in the median, and by about 0.3 e at most, in perchlorates, where our DFT code's match a calculation with all the electrons."}, "notes": ["Sites are numbered by element in the order of the structure's list, and are given only where an element's atoms differ by 0.05 e or more.", "A Bader charge is not an oxidation state: in a salt it's usually smaller, and in an alloy it also counts how the atoms share the space.", "Our own script averages the atoms' charges, and gives any maximum of the density on a bond between two like atoms of a non-metal or metalloid to those atoms.", "Electrons between the atoms, as in an electride, count as an atom's unless the density has a maximum there."], "values": {"mean_charges_e": {"Sr": 1.38, "Rh": -0.61, "Cu": -0.42, "Ge": -0.38}, "charges_of_unlike_sites_e": {"Ge1": -0.13, "Ge2": -0.05, "Ge3": -0.96}, "mean_basin_volumes_Å3": {"Sr": 18.1, "Rh": 20.1, "Cu": 20.1, "Ge": 21.3}}, "structure": {"cell": {"a": 4.241, "b": 4.322, "c": 17.488}, "sites": [["Sr", "2a", 0, 0, 0], ["Sr", "2b", 0.5, 0, 0.206], ["Rh", "2a", 0, 0, 0.3513], ["Rh", "2b", 0.5, 0, 0.8528], ["Cu", "2a", 0, 0, 0.637], ["Ge", "2a", 0, 0, 0.7794], ["Ge", "2b", 0.5, 0, 0.4236], ["Ge", "2b", 0.5, 0, 0.5731]], "relaxed_in": "r²SCAN", "starting_structure": "a calculated one, made by putting other elements into a structure from the Materials Project or the Crystallography Open Database and relaxing it with the learned potential PET-OMat"}, "ground_state": {"method": "r²SCAN", "program": "our DFT code", "energy_above_hull_meV_per_atom": 27, "magnetic_order": "none"}, "run_times": {"this_property": ["Our DFT code, r²SCAN single point with Bader charges (8 atoms, 512 k-points): 62 s on 4 vCPUs (AMD EPYC)."]}}